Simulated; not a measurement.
{"formula": "BN", "space_group": "P6_3/mmc", "property": "a dopant's or impurity's charge states, levels and formation energy", "of": {"defect": "Bi on B's site"}, "series": ["Guests on B's site in BN (P6_3/mmc)", "Bi on B's site in different crystals"], "results": {"r²SCAN+rVV10": {"method": {"name": "r²SCAN+rVV10 supercell at one k-point, searched from several starting structures in PBEsol, corrected for its size, and set against HSE06's band edges, with the energies of the states that are stable or nearly so from a larger supercell of 200 atoms", "program": "VASP 6.6.1 for the supercells and the alignment of the band edges, and our DFT code for the host's permittivities, gap in HSE06 and competing phases, with our own scripts for the search, the relaxations and the size correction", "known_error": "As it's run here, against 16 measured levels of s and p elements on a site (12 in Si or Ge), this method was 0.09 eV off on average, or 7% of the gap (34% at worst), where guessing mid-gap is 31% off. That passed our mark. It gave no value for 2 more. The tests of the method as it's run here weren't blind: the calculation, and our rules for which values count, were refined after results on those cases had been seen, though nothing was fitted to them. Formation energies were checked only for 8 interstitial 3d metals in Si, and were 0.43 eV (16%) from measured ones on average, and mostly too low.", "formation_energies": "They are VASP's, all lowered by 0.09 eV, which is our DFT code's difference from it on single points at a charge of 0, each with its own elements. That is because VASP's PAW files here are lighter."}, "values": {"host_band_gap_in_HSE06_eV": 5.51, "stable_charges": [1, 0, -2], "further_charges_may_be_stable": true, "transition_levels": [{"charges": "+1/0", "above_valence_band_eV": 0.47, "below_conduction_band_eV": 5.04}, {"charges": "0/-2", "above_valence_band_eV": 4.75, "below_conduction_band_eV": 0.76}], "formation_energy_with_fermi_level_at_valence_band_top_eV": {"+2": 6.18, "+1": 5.29, "0": 5.76, "-1": 10.54, "-2": 15.27, "-3": 21.39}, "formation_energy_with_fermi_level_in_mid_gap_eV": 5.76, "growth_for_these_energies": {"favours_the_defect": "most", "chemical_potentials_from_elements_at_0_K_eV": {"Bi": 0.0, "B": -1.77}, "in_equilibrium_with": ["elemental Bi", "N₂ gas at 1000 K and 1 bar"]}, "unpaired_electrons": {"+1": 1, "0": 0, "-2": 0}, "capture_of_a_carrier": {"charge_before": -2, "captures": "hole", "zero_phonon_line_eV": 4.73, "relaxation_energy_eV": 0.82, "mean_phonon_energy_meV": 80, "huang_rhys_factor": 10.2, "classical_barrier_to_nonradiative_capture_eV": 4.7, "emission_peak_if_radiative_eV": 3.92, "emission_width_at_300_K_eV": 0.63}}, "bader_charges": {"method": "Bader's partition of r²SCAN+rVV10's density in our DFT code, on VASP's structures and spins, in units of e. They are usually much smaller than formal charges.", "by_the_cell's_charge": {"+1": {"guest": 1.66, "atom_that_it_replaces": 2.31, "nearest_neighbours": [{"element": "N", "count": 3, "mean_charge": -1.94, "in_the_perfect_crystal": -2.31}]}, "0": {"guest": 1.61, "atom_that_it_replaces": 2.31, "nearest_neighbours": [{"element": "N", "count": 3, "mean_charge": -2.07, "in_the_perfect_crystal": -2.31}]}, "−2": {"guest": 0.83, "atom_that_it_replaces": 2.31, "nearest_neighbours": [{"element": "B", "count": 1, "mean_charge": 2.06, "in_the_perfect_crystal": 2.31}, {"element": "N", "count": 2, "mean_charge": -2.1, "in_the_perfect_crystal": -2.31}]}}}, "second_code": {"method": "Our DFT code repeated the stable states in r²SCAN+rVV10 as single points on VASP's structures and spins, with its own PAW files and its own energies of the elements. It then searched each for a lower electronic state, with the spin free and the atoms held. The structures, the band edges, any change in a larger supercell and any hydrogen-like estimate are taken from the first calculation, so those aren't checked.", "levels_above_valence_band": {"(+1/0)": {"VASP_eV": 0.47, "dft_eV": 0.44, "difference_as_percent_of_the_gap": -0.6}, "(0/−2)": {"VASP_eV": 4.75, "dft_eV": 4.78, "difference_as_percent_of_the_gap": 0.5}}, "formation_energy_from_the_elements_in_mid_gap": {"VASP_eV": 7.63, "dft_eV": 7.54, "difference_as_percent": -1.2}, "search_by_charge": {"+1": "It found no state more than 0.05 eV lower.", "0": "It found no state more than 0.05 eV lower.", "−2": "It found no state more than 0.05 eV lower."}}, "g0w0": {"method": "Our DFT code ran G₀W₀ from r²SCAN, without spin–orbit coupling, on the host's own cell, with a k-mesh of 6×6×2, and on the defect's closed shells, with the supercell's 96 sites and one k-point. A closed shell's quasiparticle gives the level with the atoms held, and our own code corrects that for the cell's size, taking its charge as a point. VASP's energy of the relaxation that follows is added where an electron leaves, and subtracted where one arrives. A level that takes several electrons at once is the mean of its steps. These levels weren't converged in the cell's size or checked against measurements, and a d or f level can depend strongly on the functional from which G₀W₀ starts.", "host's_gap_eV": 6.34, "levels": {"(+1/0)": {"r²SCAN+rVV10's_level_as_percent_of_HSE06's_gap": 9, "G₀W₀'s_level_above_its_valence_band_eV": 0.49, "as_percent_of_its_gap": 8, "steps": [{"from_charge": 0, "to_charge": 1, "G₀W₀'s_level_with_the_atoms_held_eV": 0.24, "r²SCAN+rVV10's_relaxation_energy_in_the_first_supercell_eV": 0.16, "change_in_a_larger_supercell_eV": 0.09}]}, "(0/−2)": {"r²SCAN+rVV10's_level_as_percent_of_HSE06's_gap": 86, "G₀W₀'s_level_above_its_valence_band_eV": 5.18, "as_percent_of_its_gap": 82, "steps": [{"from_charge": 0, "to_charge": -1, "G₀W₀'s_level_with_the_atoms_held_eV": 5.87, "r²SCAN+rVV10's_relaxation_energy_in_the_first_supercell_eV": 0.58, "change_in_a_larger_supercell_eV": -0.05}, {"from_charge": -2, "to_charge": -1, "G₀W₀'s_level_with_the_atoms_held_eV": 4.61, "r²SCAN+rVV10's_relaxation_energy_in_the_first_supercell_eV": 0.74, "change_in_a_larger_supercell_eV": -0.23}]}}}}, "HSE06": {"method": {"name": "HSE06 supercell at one k-point, with the atoms relaxed from where r²SCAN+rVV10 left them after a search in PBEsol, and also from where the other hybrid did, and corrected for its size, with r²SCAN+rVV10's changes of energy in a larger supercell of 200 atoms", "program": "Our DFT code, after the semilocal runs in VASP 6.6.1, with our own scripts for the search, the relaxations and the size correction", "known_error": "As it's run here, against 18 measured levels of s and p elements on a site (13 in Si or Ge), this method was 0.08 eV off on average, or 9% of the gap (36% at worst), and mostly too high, where guessing mid-gap is 32% off. That passed our mark. The tests of the method as it's run here weren't blind: the calculation, and our rules for which values count, were refined after results on those cases had been seen, though nothing was fitted to them."}, "values": {"host_band_gap_eV": 5.51, "stable_charges": [1, 0, -2], "transition_levels": [{"charges": "+1/0", "above_valence_band_eV": 0.35, "below_conduction_band_eV": 5.16}, {"charges": "0/-2", "above_valence_band_eV": 4.82, "below_conduction_band_eV": 0.69}]}}, "DD-RSH-CAM": {"method": {"name": "DD-RSH-CAM supercell at one k-point, with the atoms relaxed from where r²SCAN+rVV10 left them after a search in PBEsol, and also from where the other hybrid did, and corrected for its size, with r²SCAN+rVV10's changes of energy in a larger supercell of 200 atoms", "program": "Our DFT code, after the semilocal runs in VASP 6.6.1, with our own scripts for the search, the relaxations and the size correction", "known_error": "As it's run here, against 16 measured levels of s and p elements on a site (13 in Si or Ge), this method was 0.10 eV off on average, or 10% of the gap (42% at worst), and mostly too high, where guessing mid-gap is 31% off. That passed our mark. It gave no value for 2 more. The tests of the method as it's run here weren't blind: the calculation, and our rules for which values count, were refined after results on those cases had been seen, though nothing was fitted to them."}, "values": {"host_band_gap_eV": 6.73, "stable_charges": [1, 0, -2], "transition_levels": [{"charges": "+1/0", "above_valence_band_eV": 0.76, "below_conduction_band_eV": 5.97}, {"charges": "0/-2", "above_valence_band_eV": 5.67, "below_conduction_band_eV": 1.06}]}}}, "agreement": "The functionals r²SCAN+rVV10, HSE06 and DD-RSH-CAM agree that this defect can turn positive (a donor level) or negative (an acceptor level), and that it is stable at a charge of +1, 0 and −2. A level counts here however deep it is, and needn't dope the crystal. Further charges may be stable in r²SCAN+rVV10. Of the levels that can be compared, (+1/0) differs most: r²SCAN+rVV10, HSE06 and DD-RSH-CAM put it 9%, 6% and 11% of the way up their gaps, and differ by 5% of the gap. These results aren't independent: the hybrids start from r²SCAN+rVV10's structures and spins, or from each other's, and try no other charge, and r²SCAN+rVV10 takes HSE06's band edges.", "formation_energy_from_the_elements_in_mid_gap": {"about": "The guest comes from its element at 0 K, and any atom that it replaces returns to its own, so no compound limits their chemical potentials. The Fermi level is in the middle of HSE06's gap, and each method has its own lowest charge there. The elements have r²SCAN's structures and magnetic orders in each method, but for weak moments and moves worth under 0.05 eV, and any change that r²SCAN found in a larger supercell is added in each. Unless it's noted otherwise, the r²SCAN and rev-vdW-DF2 values are VASP's, shifted by our DFT code's difference from it on single points in r²SCAN. The HSE06 value comes from the same code and supercells as its levels, with no dispersion forces. The rev-vdW-DF2 value comes from single points in VASP on r²SCAN's structures and spins, at each charge within 0.5 eV of the lowest in r²SCAN. HSE06's and rev-vdW-DF2's formation energies haven't been checked against measurements.", "r²SCAN+rVV10": {"program": "VASP, shifted towards our DFT code", "charge": 0, "energy_eV": 7.54}, "HSE06": {"program": "our DFT code", "charge": 0, "energy_eV": 7.96, "by_charge_with_fermi_level_at_valence_band_top_eV": {"+1": 7.61, "0": 7.96, "−2": 17.61}}, "rev-vdW-DF2": {"program": "VASP, shifted towards our DFT code", "charge": 0, "energy_eV": 7.44}, "agreement": {"on_the_sign": "they agree", "spread_eV": 0.52, "spread_as_percent_of_the_mean_size": 7}}, "explaining_quantities": {"about": "These are for the first supercell, and the charges that came out stable, except those whose energy is only an estimate. Each functional relaxes from the last one's structure, and stops once it's predicted to gain under 8 meV more (16 in r²SCAN, after its first step), so distances may be a few hundredths of an Å off its own minimum, or still the last one's. One k-point can split bonds that should be equal, by as much as 6% for a soft centre in a narrow gap, and so a splitting of that size doesn't show a real distortion. A guest's move off its site may be false too. Orbitals are Kohn–Sham ones at the supercell's one k-point, which misses the band edges, and count from that functional's own valence-band top with no correction for the cell's charge, so they aren't transition levels. The nearest atoms needn't all be bonded.", "host_band_edges_on_r²SCAN+rVV10's_structure_with_the_mean_potentials_aligned": {"r²SCAN+rVV10": {"valence_band_top_eV": 0.0, "conduction_band_bottom_eV": 4.76}, "HSE06": {"valence_band_top_eV": -0.55, "conduction_band_bottom_eV": 4.96}}, "host_static_permittivity_in_r²SCAN_principal_values": [3.2, 6.3, 6.3], "r²SCAN+rVV10": {"moments_and_shares": "within VASP's atomic spheres", "nearest_atoms_of_the_replaced_atom_Å": {"N": [1.44, 1.44, 1.44]}, "by_charge": {"+1": {"nearest_atoms_Å": {"N": [2.11, 2.11, 2.16]}, "guest_off_its_site_Å": 1.04, "largest_move_of_a_host_atom_Å": 0.61, "the_cell's_moment_μB": 1, "moment_on_the_guest_μB": -0.02, "highest_filled_orbital": {"eV": 0.0, "percent_on_the_guest": 1}, "lowest_empty_orbital": {"eV": 0.15, "percent_on_the_guest": 2}}, "0": {"nearest_atoms_Å": {"N": [2.09, 2.09, 2.09]}, "guest_off_its_site_Å": 0.94, "largest_move_of_a_host_atom_Å": 0.59, "the_cell's_moment_μB": 0, "highest_filled_orbital": {"eV": 0.2, "percent_on_the_guest": 11}, "lowest_empty_orbital": {"eV": 4.34, "percent_on_the_guest": 44}}, "-2": {"nearest_atoms_Å": {"N": [2.16, 2.21], "B": [2.57]}, "guest_off_its_site_Å": 1.18, "largest_move_of_a_host_atom_Å": 1.26, "the_cell's_moment_μB": 0, "highest_filled_orbital": {"eV": 2.94, "percent_on_the_guest": 52}, "lowest_empty_orbital": {"eV": 4.61, "percent_on_the_guest": 45}}}}, "HSE06": {"moments_and_shares": "Hirshfeld's and Voronoi's, in our DFT code", "nearest_atoms_of_the_replaced_atom_Å": {"N": [1.44, 1.44, 1.44]}, "by_charge": {"+1": {"nearest_atoms_Å": {"N": [2.02, 2.03, 2.03]}, "guest_off_its_site_Å": 0.97, "largest_move_of_a_host_atom_Å": 0.41, "the_cell's_moment_μB": 1, "moment_on_the_guest_μB": 0.19, "highest_filled_orbital": {"eV": -0.07, "percent_on_the_guest": 0}, "lowest_empty_orbital": {"eV": 0.94, "percent_on_the_guest": 20}}, "0": {"nearest_atoms_Å": {"N": [2.05, 2.05, 2.06]}, "guest_off_its_site_Å": 0.92, "largest_move_of_a_host_atom_Å": 0.54, "the_cell's_moment_μB": 0, "highest_filled_orbital": {"eV": 0.33, "percent_on_the_guest": 15}, "lowest_empty_orbital": {"eV": 5.22, "percent_on_the_guest": 22}}, "-2": {"nearest_atoms_Å": {"N": [2.13, 2.18], "B": [2.53]}, "guest_off_its_site_Å": 1.15, "largest_move_of_a_host_atom_Å": 1.25, "the_cell's_moment_μB": 0, "highest_filled_orbital": {"eV": 3.16, "percent_on_the_guest": 32}, "lowest_empty_orbital": {"eV": 5.42, "percent_on_the_guest": 24}}}}, "DD-RSH-CAM": {"moments_and_shares": "Hirshfeld's and Voronoi's, in our DFT code", "nearest_atoms_of_the_replaced_atom_Å": {"N": [1.44, 1.44, 1.44]}, "by_charge": {"+1": {"nearest_atoms_Å": {"N": [2.06, 2.06, 2.13]}, "guest_off_its_site_Å": 0.99, "largest_move_of_a_host_atom_Å": 0.53, "the_cell's_moment_μB": 1, "moment_on_the_guest_μB": 0.02, "highest_filled_orbital": {"eV": 0.01, "percent_on_the_guest": 9}, "lowest_empty_orbital": {"eV": 2.28, "percent_on_the_guest": 3}}, "0": {"nearest_atoms_Å": {"N": [2.05, 2.05, 2.06]}, "guest_off_its_site_Å": 0.9, "largest_move_of_a_host_atom_Å": 0.52, "the_cell's_moment_μB": 0, "highest_filled_orbital": {"eV": 0.46, "percent_on_the_guest": 18}, "lowest_empty_orbital": {"eV": 6.38, "percent_on_the_guest": 23}}, "-2": {"nearest_atoms_Å": {"N": [2.11, 2.17], "B": [2.53]}, "guest_off_its_site_Å": 1.12, "largest_move_of_a_host_atom_Å": 1.23, "the_cell's_moment_μB": 0, "highest_filled_orbital": {"eV": 3.46, "percent_on_the_guest": 34}, "lowest_empty_orbital": {"eV": 6.6, "percent_on_the_guest": 25}}}}}, "structure": {"host": {"relaxed_in": "r²SCAN+rVV10", "relaxed_by": "our DFT code", "cell": {"a": 2.501, "c": 6.529}, "sites": [["B", "2c", "1/3", "2/3", 0.25], ["N", "2d", "1/3", "2/3", 0.75]], "starting_structure": "a measured one from the Crystallography Open Database"}, "defect_in_r²SCAN+rVV10": {"supercell_vectors_Å": [[3.751, -6.497, 6.529], [-7.502, 0.0, 6.529], [-5.001, -8.662, 0.0]], "the_16_nearest_atoms_from_the_guest_by_charge_Å": {"+1": [["N", -1.44, -0.8, 1.32], ["N", 1.34, -0.81, 1.42], ["N", -0.06, 1.59, 1.45], ["N", -0.05, -0.02, -2.84], ["B", 1.25, -2.22, 1.3], ["B", 2.53, -0.04, 1.34], ["B", 1.24, 2.19, 1.41], ["B", -1.33, -2.21, 1.29], ["B", -2.63, -0.03, 1.25], ["B", -1.35, 2.2, 1.35], ["B", 1.2, -0.74, -2.65], ["B", -0.05, 1.43, -2.64], ["B", -1.31, -0.74, -2.65], ["N", 2.47, 1.42, 1.29], ["N", -0.04, -2.9, 1.2], ["N", -2.57, 1.42, 1.2]], "0": [["N", -1.43, -0.79, 1.3], ["N", -0.04, 1.61, 1.33], ["N", 1.37, -0.81, 1.36], ["B", 2.54, -0.03, 1.23], ["B", 1.22, 2.22, 1.24], ["B", 1.28, -2.21, 1.21], ["B", -1.33, -2.19, 1.2], ["B", -2.6, -0.01, 1.17], ["B", -1.3, 2.23, 1.2], ["N", -0.03, 0.0, -2.91], ["B", 1.22, -0.72, -2.72], ["N", 2.46, 1.44, 1.13], ["B", -0.04, 1.45, -2.72], ["N", -0.03, -2.88, 1.09], ["B", -1.29, -0.72, -2.73], ["N", -2.54, 1.45, 1.06]], "-2": [["N", 1.66, -0.99, -0.96], ["N", 0.31, 1.38, -1.7], ["B", 0.35, 1.22, 2.23], ["N", 0.32, -0.22, 2.69], ["B", -0.93, 2.04, -1.62], ["B", -2.21, -0.24, -1.74], ["N", -1.18, -1.07, -2.35], ["B", 1.54, 2.0, -1.38], ["B", -0.93, -0.93, 2.57], ["N", -2.19, 1.25, -1.6], ["B", -0.98, -2.34, -1.66], ["B", 2.83, -0.21, -1.08], ["B", 1.58, -0.92, 2.49], ["B", 1.58, -2.37, -1.21], ["N", -0.93, 1.97, 2.32], ["N", 2.8, 1.25, -1.17]]}}}, "notes": {"on all the methods": ["Charges from +2 to −4 were calculated, in a supercell of 96 atoms whose images lie 9.9 Å apart. There, at one mean-value k-point, away from Γ, VASP relaxed 78 defect structures with PBEsol, and then, with r²SCAN+rVV10, the best at each charge that the defect held. A relaxation stops, often at its first step in the second functional, once it is predicted to gain under 4 meV more in the first or 8 meV in the second (16 after its first step), and that gain is counted. One that runs out of steps may have up to 50 meV left. The size correction (after Kumagai and Oba) uses a static permittivity of 3.2 to 6.3 by axis. Of the structures in PBEsol, 48 began from random distortions, at charges of +1, 0, −1 and −2. Where PBEsol left other forms near the best there, the lowest few were relaxed in r²SCAN+rVV10 too. Last, nine in PBEsol began from the best structure of a nearby charge. That stage found no clearly lower state that is counted.", "Each layer's mean position in its plane was held, since in a supercell one defect can make whole layers slide, as it couldn't in a large crystal. Spin–orbit coupling is left out, and could move a level in the 6p shell of Bi by half an eV or more, though hardly one in its 6s shell.", "Only the nearest neighbours are listed, so longer bonds may be left out.", "Every value leaves out spin–orbit coupling, which in r²SCAN+rVV10 hardly changes the host's gap.", "The host was relaxed with its symmetry kept. On a coarser k-mesh that both codes took, VASP's gap with the supercell's PAW files differs from our DFT code's in HSE06 by −0.008 eV (−0.1%), and in DD-RSH-CAM by −0.008 eV (−0.1%).", "DD-RSH-CAM's share of exact exchange comes from the electronic permittivity in r²SCAN, and wasn't made self-consistent. Fitted to the screening in the random-phase approximation on r²SCAN's bands, its inverse range is 1.42 Å⁻¹.", "The search can still miss a lower structure. In 91 settled defects of a random sample, twelve further random starting structures at each charge that they held lowered the least energy at some Fermi level by over 0.1 eV in 11, in r²SCAN's first supercell. The median of those falls was 0.4 eV (17% of the gap), and the largest 1.9 eV. Counting unstable charges too, 27 of 424 states fell by over 0.1 eV. This record's values include no such further random structures.", "To scale any error here, 0.1 eV is 1.8% of this crystal's gap in HSE06. The tests and other runs of ours that the methods' notes cite mostly used earlier builds of the programs."], "on r²SCAN+rVV10": ["Aligned by the mean electrostatic potential, HSE06's valence-band top lies 0.55 eV below r²SCAN+rVV10's, and its conduction-band bottom 0.21 eV above r²SCAN+rVV10's, whose gap is 4.76 eV with the supercell's settings. Unless it is said below, a deep level stays put while those edges move, so its depth changes by that edge's shift.", "With r²SCAN+rVV10, VASP also relaxed the states that are stable or nearly so in a larger supercell, of 200 atoms whose images lie 12.5 Å apart, and corrected them likewise. That changed their energies by −0.12 eV at +1, −0.03 eV at 0, −0.08 eV at −1 and −0.31 eV at −2. The results include those changes, while the structures are the first cell's. Any other charge takes the change of the nearest one that was repeated. Counting from the valence-band top, the first cell alone gave (+1/0) at 0.38 eV; (0/−1) at 4.82 eV; (−1/−2) at 4.96 eV. A still larger cell might move (0/−2) by up to as much again, either way.", "The level (0/−2) takes more than one electron at once, but there the charge −1 lies 0.02 eV higher, so near that a negative U isn't shown.", "At a charge of +1, with one unpaired electron and 34% of the atoms' spin on one N, it has 3 N at 2.11 to 2.16 Å, where B had 3 N at 1.44 Å, and lies 1.0 Å off the site. At a charge of 0, it has 3 N at 2.09 Å, where B had 3 N at 1.44 Å, and lies 0.9 Å off the site. At a charge of −2, it has 2 N at 2.16 to 2.21 Å and 1 B at 2.57 Å, where B had 3 N at 1.44 Å (of which 1 N is now 2.84 Å away), and lies 1.2 Å off the site, and one N atom has moved 1.3 Å off its site.", "At a charge of −2 the defect can capture a hole from the valence-band top, which frees 4.73 eV. The atoms then move, by 2.9 amu^½ Å in mass-weighted distance, and give 0.82 eV to phonons, so the emission peaks at 3.92 eV. That relaxation includes its change of +0.08 eV from the first supercell to the larger one in r²SCAN+rVV10, since that cell changed the two charges' energies unequally. Of the first supercell's 0.74 eV, 0.11 eV is the correction for the cell's size, mostly for the ions' polarisation beyond it. The motion and its forces are only those within the cell. By the forces that set off that motion, the phonons' mean energy is 80 meV, and so the Huang–Rhys factor is 10. That makes the band 0.60 eV wide at half its height in the cold, and 0.63 eV at 300 K. The two states' parabolas cross 4.7 eV up, which is the classical barrier to capture without light. Any error in HSE06's gap passes into these energies. This capture is at the level (−1/−2), 4.73 eV above the valence-band top and 0.78 eV below the conduction-band bottom. That isn't among the levels above, since the state at a charge of −1 misses being stable by 0.02 eV where it comes nearest. In that state, with one unpaired electron and 61% of the atoms' spin on one Bi, it has 2 N at 2.09 to 2.15 Å, where B had 3 N at 1.44 Å (of which 1 N is now 2.60 Å away), and lies 1.0 Å off the site, and one N atom has moved 1.2 Å off its site. Stiff modes rule the phonons' mean energy, so the Huang–Rhys factor is a lower bound. In our tests of an earlier version of this method in GaN, emission peaks were 0.15 to 0.9 eV too low, or 4 to 26% of its gap.", "With the Fermi level at the valence-band top, the formation energy is 27.84 eV at a charge of −4. By these runs that charge is never stable, and in a larger cell the defect may not keep it.", "N₂ is taken as no richer than at 1000 K and 1 bar, and all else is at 0 K.", "The supercell's shape and volume were held, and the strain around this Bi reaches its images, so the formation energies may be too high or too low.", "At a charge of +2, where it isn't stable, the last carriers may be the band's own, which only so small a cell holds near the defect. The size correction reaches 2.3 eV in the first supercell, so the energy at a charge of +2 and −3 is less sure. The level (+1/0) lies inside r²SCAN's own valence band, and would leave the gap if it moved with that edge to HSE06's. HSE06 often makes so wide a gap too narrow, by a few tenths of an eV or, in the widest, by over 2 eV, so levels may lie further from one edge or both than is given, and one just inside the true gap may be missed. The edges' error also passes into the formation energies of charged states, and of those with a shallow or localised carrier.", "The chemical potentials rest on energies at 0 K in r²SCAN+rVV10, by our DFT code, of the elements, the host and any competing phases, each relaxed within its symmetry and searched for lower magnetic states in small cells. Those phases were picked from lists of known and predicted crystals by earlier calculations and learned potentials' estimates, so one may have been missed. Unmeasured cells that seem to be only the host with a little of the guest weren't counted."], "on HSE06": ["Our DFT code then relaxed the perfect cell and eight of the defect's structures in HSE06, on the same lattice but without dispersion forces. The perfect cell's atoms hardly moved. The valence-band top is the perfect cell's highest level, moved by HSE06's step from its k-point to the true top, and the gap of 5.5 eV is HSE06's by our DFT code.", "At each structure's end our DFT code searched for a lower electronic state, with the net spin free. The atoms were held in that search, so it can miss a state that is lower only once they have moved. For the states that count it found none more than 0.03 eV lower.", "At a charge of −1 the defect was also relaxed from the structure and spin that it has in DD-RSH-CAM, which gave no clearly lower state that it holds tightly.", "With r²SCAN+rVV10, VASP also relaxed the states that are stable or nearly so in a larger supercell, of 200 atoms whose images lie 12.5 Å apart, and corrected them likewise. That changed their energies by −0.12 eV at +1, −0.03 eV at 0, −0.08 eV at −1 and −0.31 eV at −2. HSE06 wasn't run in that cell, and its energies at those charges are given the same changes. A still larger cell might move a level by up to as much again, either way. Any other charge takes the change of the nearest one that was repeated.", "As the Fermi level rises through the gap, the defect's charge goes from +1 to 0, then −2. (+1/0) lies 0.35 eV above the valence-band top and 5.16 eV below the conduction-band bottom. (0/−2) lies 4.82 eV above the valence-band top and 0.69 eV below the conduction-band bottom. It takes more than one electron at once (negative U), and there the charge −1 lies 0.11 eV higher.", "Counting from the valence-band top, the study from r²SCAN+rVV10's energies, in the same gap, has (+1/0) at 0.47 eV; (0/−2) at 4.75 eV.", "At a charge of +1, with one unpaired electron and 76% of the atoms' spin on one Bi and four N, it has 3 N at 2.03 Å, where B had 3 N at 1.44 Å, and lies 1.0 Å off the site. At a charge of 0, it has 3 N at 2.05 Å, where B had 3 N at 1.44 Å, and lies 0.9 Å off the site. At a charge of −2, it has 2 N at 2.13 to 2.18 Å and 1 B at 2.53 Å, where B had 3 N at 1.44 Å (of which 1 N is now 2.81 Å away), and lies 1.2 Å off the site, and one N atom has moved 1.3 Å off its site.", "The defect's own relaxation in HSE06 gained 0.12 eV at +2, 0.32 eV at +1, 0.04 eV at 0, 0.05 eV at −1, 0.05 eV at −2, 0.04 eV at −3 and 0.06 eV at −4.", "The following capture's numbers are only for information, and aren't settled, since one of its two states isn't counted as stable. At a charge of −2 the defect can capture a hole from the valence-band top, which frees 4.72 eV. The atoms then move, by 3.3 amu^½ Å in mass-weighted distance, and give 0.91 eV to phonons, so the emission peaks at 3.81 eV. That relaxation includes its change of +0.08 eV from the first supercell to the larger one in r²SCAN+rVV10, since that cell changed the two charges' energies unequally. Of the first supercell's 0.83 eV, 0.10 eV is the correction for the cell's size, mostly for the ions' polarisation beyond it. The motion and its forces are only those within the cell. By the forces that set off that motion, the phonons' mean energy is 81 meV, and so the Huang–Rhys factor is 11. That makes the band 0.64 eV wide at half its height in the cold, and 0.67 eV at 300 K. The two states' parabolas cross 4.0 eV up, which is the classical barrier to capture without light. Any error in HSE06's gap passes into these energies. This capture is at the level (−1/−2), 4.72 eV above the valence-band top and 0.79 eV below the conduction-band bottom. That isn't among the levels above, since the state at a charge of −1 misses being stable by 0.11 eV where it comes nearest. In that state, with one unpaired electron and 48% of the atoms' spin on one Bi, it has 2 N at 2.09 to 2.12 Å, where B had 3 N at 1.44 Å (of which 1 N is now 2.57 Å away), and lies 1.0 Å off the site, and one N atom has moved 1.2 Å off its site.", "HSE06 often makes so wide a gap too narrow, by a few tenths of an eV or, in the widest, by over 2 eV, so levels may lie further from one edge or both than is given, and one just inside the true gap may be missed."], "on DD-RSH-CAM": ["Our DFT code then relaxed the perfect cell and eight of the defect's structures in DD-RSH-CAM, on the same lattice but without dispersion forces. The perfect cell's atoms hardly moved. The valence-band top is the perfect cell's highest level, moved by DD-RSH-CAM's step from its k-point to the true top, and the gap of 6.7 eV is DD-RSH-CAM's by our DFT code. DD-RSH-CAM's share of exact exchange falls from 100% at short range to 26% at long range, which is the inverse of the crystal's electronic permittivity, and is half way between at 0.3 Å.", "At each structure's end our DFT code searched for a lower electronic state, with the net spin free. The atoms were held in that search, so it can miss a state that is lower only once they have moved. For the states that count it found none more than 0.03 eV lower.", "At a charge of −1 the defect was also relaxed from the structure and spin that it has in HSE06, which gave no clearly lower state that it holds tightly.", "With r²SCAN+rVV10, VASP also relaxed the states that are stable or nearly so in a larger supercell, of 200 atoms whose images lie 12.5 Å apart, and corrected them likewise. That changed their energies by −0.12 eV at +1, −0.03 eV at 0, −0.08 eV at −1 and −0.31 eV at −2. DD-RSH-CAM wasn't run in that cell, and its energies at those charges are given the same changes. A still larger cell might move a level by up to as much again, either way. Any other charge takes the change of the nearest one that was repeated.", "As the Fermi level rises through the gap, the defect's charge goes from +1 to 0, then −2. (+1/0) lies 0.76 eV above the valence-band top and 5.97 eV below the conduction-band bottom. (0/−2) lies 5.67 eV above the valence-band top and 1.06 eV below the conduction-band bottom. It takes more than one electron at once (negative U), and there the charge −1 lies 0.13 eV higher.", "Counting from the valence-band top, the study from r²SCAN+rVV10's energies, in HSE06's gap of 5.5 eV, has (+1/0) at 0.47 eV; (0/−2) at 4.75 eV. That puts (+1/0) 5.04 eV and (0/−2) 0.76 eV below HSE06's conduction-band bottom.", "At a charge of +1, with one unpaired electron and 63% of the atoms' spin on one N, it has 3 N at 2.06 to 2.13 Å, where B had 3 N at 1.44 Å, and lies 1.0 Å off the site. At a charge of 0, it has 3 N at 2.05 Å, where B had 3 N at 1.44 Å, and lies 0.9 Å off the site. At a charge of −2, it has 2 N at 2.11 to 2.17 Å and 1 B at 2.53 Å, where B had 3 N at 1.44 Å (of which 1 N is now 2.80 Å away), and lies 1.1 Å off the site, and one N atom has moved 1.2 Å off its site.", "The defect's own relaxation in DD-RSH-CAM gained 0.36 eV at +2, 0.21 eV at +1, 0.10 eV at 0, 0.13 eV at −1, 0.11 eV at −2, 0.11 eV at −3 and 0.14 eV at −4.", "The following capture's numbers are only for information, and aren't settled, since one of its two states isn't counted as stable. At a charge of −2 the defect can capture a hole from the valence-band top, which frees 5.54 eV. The atoms then move, by 4.0 amu^½ Å in mass-weighted distance, and give 0.99 eV to phonons, so the emission peaks at 4.55 eV. That relaxation includes its change of +0.08 eV from the first supercell to the larger one in r²SCAN+rVV10, since that cell changed the two charges' energies unequally. Of the first supercell's 0.91 eV, 0.10 eV is the correction for the cell's size, mostly for the ions' polarisation beyond it. The motion and its forces are only those within the cell. By the forces that set off that motion, the phonons' mean energy is 80 meV, and so the Huang–Rhys factor is 12. That makes the band 0.67 eV wide at half its height in the cold, and 0.70 eV at 300 K. The two states' parabolas cross 5.2 eV up, which is the classical barrier to capture without light. Any error in DD-RSH-CAM's gap passes into these energies. This capture is at the level (−1/−2), 5.54 eV above the valence-band top and 1.19 eV below the conduction-band bottom. That isn't among the levels above, since the state at a charge of −1 misses being stable by 0.13 eV where it comes nearest. In that state, with one unpaired electron and 49% of the atoms' spin on one Bi, it has 2 N at 2.09 Å, where B had 3 N at 1.44 Å (of which 1 N is now 2.55 Å away), and lies 0.9 Å off the site, and one N atom has moved 1.1 Å off its site.", "The search can miss holes that are trapped on separate anions, and the hybrid was given a further start for them only where its notes say so, on one choice of atoms. So a state with several holes may lie lower than any here, by some tenths of an eV or more, which would move or add levels on the valence band's side."]}, "run_times": ["HSE06 single point, with a search for lower states, in our DFT code (96 atoms): 127 s on 8 vCPUs (AMD EPYC).", "HSE06 relaxation, with a search for lower states, in our DFT code, 8 runs (96 atoms): 59 to 1,150 s each on 8 vCPUs (AMD EPYC).", "HSE06 band edges of the host in our DFT code (4 atoms): 4 s on 16 vCPUs (AMD EPYC).", "DD-RSH-CAM single point, with a search for lower states, in our DFT code (96 atoms): 214 s on 8 vCPUs (AMD EPYC).", "DD-RSH-CAM relaxation, with a search for lower states, in our DFT code, 8 runs (96 atoms): 92 to 1,368 s each on 8 vCPUs (AMD EPYC).", "DD-RSH-CAM band edges of the host in our DFT code (4 atoms): 5 s on 16 vCPUs (AMD EPYC).", "HSE06 relaxation, with a search for lower states, in our DFT code (96 atoms): 17 s on one H200.", "HSE06 single point, with a search for lower states, in our DFT code (96 atoms): 12 s on one H200.", "DD-RSH-CAM relaxation, with a search for lower states, in our DFT code (96 atoms): 27 s on one H200.", "DD-RSH-CAM single point, with a search for lower states, in our DFT code (96 atoms): 16 s on one H200.", "HSE06 single point of a reference in our DFT code, 2 runs (2 to 12 atoms): 19 to 55 s each on 8 vCPUs (AMD EPYC, Intel Xeon).", "r²SCAN+rVV10 single point, with a search for lower states, in our DFT code, 4 runs (96 atoms): 35 to 57 s each on 8 vCPUs (AMD EPYC).", "r²SCAN+rVV10 single point of a reference in our DFT code, 2 runs (2 to 12 atoms): 4 to 7 s each on 8 vCPUs (AMD EPYC).", "G₀W₀ of the host in our DFT code (4 atoms): 4 s on 32 vCPUs (AMD EPYC).", "G₀W₀ of a doped supercell in our DFT code, 2 runs (96 atoms): 36 to 101 s each on 16 vCPUs (AMD EPYC)."]}